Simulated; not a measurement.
{"formula": "C11H20N2O4", "space_group": "P-1", "property": "relaxed structure and formation energy", "method": {"name": "r²SCAN+rVV10", "program": "dft", "known_error": "On molecular and organic crystals with hydrogen in our tests, none with a Hubbard U, it put 14 formation energies 0.1 eV per atom below their measured enthalpies, and made volumes 5% too small, on average. Its competing phases and elements may have used any of our builds. Put on one zero, their energies agreed within 0.13 meV per atom in nine of ten, but about one magnetic run in fifty ended in another state."}, "notes": ["The hull is built from a list of measured and predicted phases of these elements, in the same method. Most of those were relaxed by a learned potential and then loosely by DFT, which in a few left the potential's cell as it was.", "The formation energy leaves out zero-point energy, which matters with so much hydrogen.", "The cohesive energy is relative to free atoms, and not to free molecules.", "An organic compound can lie far above the hull and still keep, since its bonds change only over high barriers.", "The groups are judged by their atoms' distances, and leave out bonds to metals.", "A label such as C1 counts that element's sites, in the structure's order.", "The formation energy is relative to graphite, H₂ molecules, O₂ molecules and N₂ molecules.", "Our list of phases has no other structure of this formula, so none was compared.", "In a crystal of molecules, the gap in r²SCAN+rVV10 was typically 35 to 45% narrower than by G₀W₀ in our tests."], "structure": {"cell": {"a": 6.747, "b": 7.396, "c": 12.007, "alpha": 100.71, "beta": 104.65, "gamma": 105.07}, "sites": [["C", "2i", 0.0041, 0.4233, 0.1855], ["C", "2i", 0.2081, 0.2274, 0.132], ["C", "2i", 0.2081, 0.2466, 0.4683], ["C", "2i", 0.2998, 0.7634, 0.1685], ["C", "2i", 0.2982, 0.2661, 0.6785], ["C", "2i", 0.3229, 0.5539, 0.6081], ["C", "2i", 0.3382, 0.5663, 0.1455], ["C", "2i", 0.353, 0.0758, 0.6682], ["C", "2i", 0.3739, 0.0972, 0.8675], ["C", "2i", 0.403, 0.8857, 0.299], ["C", "2i", 0.4145, 0.3879, 0.8097], ["H", "2i", 0.0083, 0.5608, 0.2391], ["H", "2i", 0.0733, 0.693, 0.7801], ["H", "2i", 0.0377, 0.2278, 0.461], ["H", "2i", 0.0955, 0.6018, 0.9078], ["H", "2i", 0.106, 0.1863, 0.0376], ["H", "2i", 0.1287, 0.7493, 0.1352], ["H", "2i", 0.136, 0.1218, 0.1751], ["H", "2i", 0.1228, 0.2296, 0.6657], ["H", "2i", 0.1577, 0.544, 0.6089], ["H", "2i", 0.2272, 0.1038, 0.4466], ["H", "2i", 0.2481, 0.3224, 0.403], ["H", "2i", 0.2726, 0.9749, 0.5796], ["H", "2i", 0.2888, 0.5102, 0.0475], ["H", "2i", 0.3091, 0.0188, 0.9256], ["H", "2i", 0.3512, 0.6159, 0.5359], ["H", "2i", 0.3664, 0.2164, 0.1329], ["H", "2i", 0.3889, 0.6985, 0.3911], ["H", "2i", 0.3727, 0.0248, 0.3053], ["H", "2i", 0.3708, 0.5194, 0.8286], ["H", "2i", 0.4379, 0.6518, 0.6917], ["O", "2i", 0.2738, 0.9799, 0.7497], ["O", "2i", 0.3178, 0.7977, 0.3791], ["O", "2i", 0.3269, 0.2722, 0.8815], ["O", "2i", 0.4022, 0.8701, 0.0971], ["N", "2i", 0.2232, 0.4214, 0.1952], ["N", "2i", 0.3516, 0.3627, 0.5883]], "relaxed_in": "r²SCAN+rVV10", "before_relaxation": {"source": "a measured one from the Crystallography Open Database", "space_group": "P-1", "cell": {"a": 6.934, "b": 7.544, "c": 12.165, "alpha": 100.39, "beta": 104.37, "gamma": 105.53}, "sites": [["C", "2i", 0.0093, 0.4228, 0.1853], ["C", "2i", 0.2128, 0.235, 0.1364], ["C", "2i", 0.2127, 0.244, 0.4734], ["C", "2i", 0.3007, 0.7623, 0.17], ["C", "2i", 0.3047, 0.2662, 0.6819], ["C", "2i", 0.3198, 0.5467, 0.6088], ["C", "2i", 0.3373, 0.5683, 0.1466], ["C", "2i", 0.3587, 0.0799, 0.6709], ["C", "2i", 0.3827, 0.0991, 0.8684], ["C", "2i", 0.4034, 0.8818, 0.2984], ["C", "2i", 0.4212, 0.3857, 0.8106], ["H", "2i", 0.0113, 0.5441, 0.2319], ["H", "2i", 0.0619, 0.682, 0.7864], ["H", "2i", 0.0656, 0.2223, 0.4707], ["H", "2i", 0.0664, 0.5958, 0.8976], ["H", "2i", 0.1271, 0.2038, 0.0538], ["H", "2i", 0.1461, 0.7425, 0.1455], ["H", "2i", 0.1481, 0.1412, 0.174], ["H", "2i", 0.1499, 0.2329, 0.6693], ["H", "2i", 0.1765, 0.5303, 0.6121], ["H", "2i", 0.237, 0.1211, 0.457], ["H", "2i", 0.2422, 0.3104, 0.4142], ["H", "2i", 0.2867, 0.9963, 0.5888], ["H", "2i", 0.2878, 0.5131, 0.0594], ["H", "2i", 0.3247, 0.0282, 0.9213], ["H", "2i", 0.339, 0.6008, 0.5433], ["H", "2i", 0.3549, 0.2324, 0.1404], ["H", "2i", 0.372, 0.711, 0.3868], ["H", "2i", 0.3783, 0.0071, 0.3039], ["H", "2i", 0.3874, 0.5072, 0.8233], ["H", "2i", 0.4218, 0.6331, 0.6828], ["O", "2i", 0.2836, 0.9843, 0.7525], ["O", "2i", 0.3185, 0.7953, 0.3778], ["O", "2i", 0.338, 0.2712, 0.8829], ["O", "2i", 0.3987, 0.8684, 0.0982], ["N", "2i", 0.2254, 0.4261, 0.1976], ["N", "2i", 0.353, 0.3613, 0.5912]]}}, "values": {"formation_energy_eV_per_atom": -0.27, "energy_above_hull_meV_per_atom": 211, "cohesive_energy_eV_per_atom": 4.39, "band_gap_eV": 4.84, "gap_is_direct": false, "least_direct_gap_eV": 4.97, "density_g_per_cm3": 1.5, "volume_Å3_per_atom": 7.29, "magnetic_order": "none", "covalent_groups_of_non_metals_per_formula_unit": {"C11H20N2O4": 1}, "dimensions_of_bonding": 0, "is_polar": false, "nearest_neighbours_Å": {"H–O": 0.99, "C–H": 1.09, "C–O": 1.4, "C–N": 1.46}, "neighbours": {"C1, C2, C3 and C6": "3 H at 1.09 to 1.10 Å and 1 N at 1.46 to 1.47 Å", "C4, C8, C10 and C11": "1 H at 1.09 Å, 1 O at 1.41 to 1.45 Å and 2 C at 1.53 to 1.55 Å", "C5 and C7": "1 H at 1.10 to 1.11 Å, 1 N at 1.46 to 1.47 Å and 2 C at 1.53 to 1.55 Å", "C9": "1 H at 1.09 Å and 3 O at 1.40 Å", "H1, H2, H3, H4, H5, H6, H7, H8, H9, H10, H11, H12, H13, H14, H15, H16, H18, H19 and H20": "1 C at 1.09 to 1.11 Å", "H17": "1 O at 0.99 Å, facing 1 N at 1.89 Å (O–H···N 146°)", "O1, O3 and O4": "2 C at 1.40 to 1.45 Å (110 to 112° apart)", "O2": "1 H at 0.99 Å and 1 C at 1.41 Å", "N1 and N2": "3 C at 1.46 to 1.47 Å"}, "lowest_mixture_of_other_formulas": [{"formula": "NH3·H2O", "space_group": "Pbca", "share_of_atoms": 0.378, "formation_energy_eV_per_atom": -0.675}, {"formula": "C", "share_of_atoms": 0.257}, {"formula": "CH4", "space_group": "I-43m", "share_of_atoms": 0.203, "formation_energy_eV_per_atom": -0.258, "structure_is_from": "the Materials Project"}, {"formula": "H2O", "space_group": "R-3", "share_of_atoms": 0.162, "formation_energy_eV_per_atom": -1.067, "structure_is_from": "the Materials Project"}], "energy_above_that_mixture_meV_per_atom": 211}, "measured": ["Measured at 173 K: a = 6.934 Å, b = 7.544 Å, c = 12.165 Å, α = 100.39°, β = 104.37° and γ = 105.53° (Beckmann et al., Acta Crystallographica E, 2003; COD 2201813). The relaxed volume is 5.9% smaller. In the measured cell, the relaxed fractional coordinates put every atom but H within 0.08 Å of its measured place, and every H within 0.22 Å. A measured place of H is often rough, above all where it was found with X-rays, which hardly see H and put it too near the atom that it is bonded to."], "notes_on_the_results": {"notes": ["DFT reaches this structure both by itself and after a learned potential has taken the relaxation's first steps. No distortion of lower symmetry was looked for, except any that an order of spins or orbitals brings, so the crystal may be unstable against one.", "Its volume ends 6% smaller than in the measured structure from which it began. The calculation leaves out thermal and zero-point expansion.", "The strongest bonds, judged by their lengths, form separate C₁₁H₂₀O₄N₂ groups, and the shortest contact between those is H–H at 2.00 Å. Between atoms other than H it is C–O at 3.25 Å.", "No moments survive from a start with parallel spins.", "The band gap is indirect, from the zone-boundary point k = (0.5, 0, −0.5) to Γ. The least direct gap lies at Γ. Here k is in the reciprocal axes of the conventional cell."]}, "run_times": {"relaxation_and_ground_state": ["The learned potential PET-MAD, first guess at the structure, which DFT may not use (74 atoms): 59 s on 4 vCPUs (AMD EPYC).", "r²SCAN+rVV10 single point, 2 runs (74 atoms, 18 k-points, spin-polarised): 14 to 15 s each on 16 vCPUs (AMD EPYC).", "r²SCAN+rVV10 relaxation, 3 runs (74 atoms): from 29 s (90 k-points, 2 steps) to 53 s (18 k-points, 13 steps) on 16 vCPUs, summing to 1.9 min.", "r²SCAN+rVV10 single point with band energies, 2 runs (74 atoms, 24 k-points): 26 s (bands at 14 k-points) and 30 s (bands at 91 k-points) on 16 vCPUs.", "Together these used 57 vCPU-minutes."]}}